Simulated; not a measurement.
{"step": "N2H4* → 2 NH2*", "face": "Ni(111)", "about": "Part of a network of reactions for the thermal atomic layer deposition of Ni on itself. The slab was cut from the crystal at rev-vdW-DF2's lattice (a = 3.497 Å), and is 6.1 Å thick, with its lowest 50% of atoms held. It's a magnet in rev-vdW-DF2, with up to 0.7 μB on an atom, and the learned potentials that proposed its structures take no spin. In rev-vdW-DF2's tests of this slab with Cl, CO and an adatom, a finer k-mesh than the energies' moved an energy of adsorption by up to 0.01 eV (0.8%), a wider cell (where the site was the same) by 0.007 eV (0.4%), and more held layers by 0.01 eV (0.6%), where the percentages are of those energies' mean size. r²SCAN+rVV10 makes the clean slab a stronger magnet than rev-vdW-DF2 does (0.81 μB an atom against 0.65), and can stand apart on it: counted from CH₄ and H₂, it puts a C atom 0.48 eV higher, against at most 0.13 on the pure metals without spin.", "method": "Plane-wave PAW DFT in our DFT code. rev-vdW-DF2 made the structures and vibrations, from starts that learned potentials proposed, and r²SCAN+rVV10, optB88-vdW and RPBE are single points on those structures. optB88-vdW is close kin to rev-vdW-DF2, so their agreement shows little, and RPBE has no dispersion, so it binds large fragments too weakly. A star marks what is adsorbed. Each fragment is alone in its cell on a clean face, where a film that grows is crowded and rough. Energies are electronic, with no zero-point energy unless they say so. The slab is Ni64, with its lowest 32 atoms held, in a cell of 0.85 nm² by 22.5 Å, with a dipole correction. Its k-mesh is 2×2 shifted for structures and 3×3 shifted for energies, which are extrapolated from a Gaussian smearing of 0.2 eV. Each energy had a search for lower electronic states. rev-vdW-DF2's also tested for a magnet, and the other methods have spin only where it found one. Wavenumbers are with the slab held still, so by the reduced mass the stretch of a bond to one of its atoms is too low, by up to about half where that atom is much the lighter. Reactants and products are each at their lowest found, and apart, from runs that aren't among those timed here. Free molecules and solids were relaxed in rev-vdW-DF2 too, in cells and meshes of their own, and each method has one cutoff for them and the slab. Atoms count as bonded within 1.22 times the sum of their covalent radii plus 0.1 Å, and hollows of different stacking aren't told apart.", "search": "The learned potential PET-MAD began 18 scans and 40 guesses with the bonds half made, and refined the lowest, which it also tried at 24 other places. Another learned potential climbed from 32 copies of the lowest tops. DFT tried 1 of the lowest paths, and a lower one may exist. Moves between sites and conformers are taken to be faster than the step. One calculator jumped between all these structures, which is the likely cause of any warning on its trajectory's energy.", "known_errors": ["Against 15 barriers of small molecules on Ru, Rh, Ir and NiAl, derived from measurements (three are those of functionals that match molecular beams, one of them RPBE), the mean absolute error was 0.41 eV (46% of the mean size) in rev-vdW-DF2, 0.50 (55%) in r²SCAN+rVV10, 0.35 (39%) in optB88-vdW and 0.16 (18%) in RPBE. On average rev-vdW-DF2 put the 7 from the gas 0.56 eV (77%) too low, the 5 splittings on the surface 0.29 eV (31%) too low and the 3 recombinations 0.28 eV (22%) too high. In rev-vdW-DF2, 29 differences between them of over 0.2 eV (0.87 on average) were 58% off, and 86% had the right sign. So rev-vdW-DF2 missed our pass mark (0.2 eV and 25%, with differences under 50% off and 85% right in sign). RPBE met it. Trends between faces are barely tested. No measured case had a halogen, a precursor or a large ligand, or was on Mo or a silicide.", "A random 162 steps were searched again on PET-MAD alone, about three times as hard and from another seed. In rev-vdW-DF2 its top was over 0.1 eV lower (about 14% of a typical barrier) in 24, and that much higher in 11. Only 10 of the lower ones were converged saddles that lead to the products, and those were at most 0.5 eV lower.", "As a test of the program alone, VASP made r²SCAN+rVV10 single points on the same structures for 1099 steps of smaller fragments without spin. Its barriers differed from our DFT code's by a mean 0.004 eV (0.6% of their mean size), and by at most 0.03."], "outcome": "The top is a saddle that was converged on DFT's forces, with a negative curvature along its mode. DFT relaxations from its two sides gave the structures before and after it. Those could stop at 0.05 eV/Å, so either may be a shelf and no true minimum.", "top_above_the_reactants_eV": {"rev-vdW-DF2": 0.54, "r²SCAN+rVV10": 0.63, "optB88-vdW": 0.48, "RPBE": 0.51, "range": "0.15 eV, 28% of their mean size (0.15 eV without RPBE)"}, "top_above_the_free_molecule_eV": {"rev-vdW-DF2": -0.75, "r²SCAN+rVV10": -0.83, "optB88-vdW": -0.8, "RPBE": 0.11, "range": "0.94 eV, 151% of their mean size (0.08 eV without RPBE)", "signs": "differ, but only by RPBE's"}, "reaction_energy_eV": {"rev-vdW-DF2": -1.44, "r²SCAN+rVV10": -1.59, "optB88-vdW": -1.46, "RPBE": -1.36, "range": "0.23 eV, 16% of their mean size (0.15 eV without RPBE)", "signs": "agree"}, "rates": {"about": "By transition-state theory, at kT/h over the highest in free energy of the top and the two sides, with no tunnelling, diffusion or count of equivalent paths. Where two fragments meet, a constant is per site, and is to be multiplied by both coverages. The adsorbate's atoms vibrate harmonically on a rigid slab, with imaginary modes and those under 50 cm⁻¹ raised to that, which understates the entropy of what is loosely bound.", "°C": [200, 300, 400], "forward": {"rev-vdW-DF2_zero_point_change_to_the_top_eV": -0.15, "rev-vdW-DF2_prefactor_over_the_top_at_300_°C_per_s": "1.7e+13", "log10_rate_constant_per_s": {"rev-vdW-DF2": [9.0, 9.8, 10.4], "r²SCAN+rVV10": [8.0, 9.0, 9.7], "optB88-vdW": [9.6, 10.3, 10.9], "RPBE": [9.3, 10.1, 10.7], "range": [1.6, 1.3, 1.2], "range_without_RPBE": [1.6, 1.3, 1.2]}}, "backward": {"rev-vdW-DF2_zero_point_change_to_the_top_eV": -0.05, "rev-vdW-DF2_prefactor_over_the_top_at_300_°C_per_s": "2.2e+13", "log10_rate_constant_per_s": {"rev-vdW-DF2": [-7.3, -3.7, -1.1], "r²SCAN+rVV10": [-9.9, -5.8, -2.9], "optB88-vdW": [-6.9, -3.3, -0.8], "RPBE": [-6.1, -2.7, -0.2], "range": [3.8, 3.1, 2.7], "range_without_RPBE": [3.0, 2.5, 2.1]}}, "from_the_gas": {"about": "Of an ideal gas that is trapped at every collision, and then either leaves or takes this step, on 15 sites a nm².", "collisions_per_site_and_s_at_10_Pa": [14000.0, 13000.0, 12000.0], "log10_chance_per_collision": {"rev-vdW-DF2": [0.0, 0.0, 0.0], "r²SCAN+rVV10": [0.0, 0.0, 0.0], "optB88-vdW": [0.0, 0.0, 0.0], "RPBE": [-4.3, -4.1, -3.9], "range": [4.3, 4.1, 3.9], "range_without_RPBE": [0.0, 0.0, 0.0]}}}, "in_rev-vdW-DF2": {"apart": {"N2H4*": "N to 1 Ni (×2)", "NH2*": "N to 2 Ni"}, "along_the_path": {"before": {"eV_against_the_top_on_the_structures_mesh": -0.52, "parting_N1–N4_Å": 1.49, "bonded": "N to 1 Ni (×2)"}, "top": {"eV_against_the_top_on_the_structures_mesh": 0.0, "parting_N1–N4_Å": 2.11, "bonded": "N to 1 Ni (×2)"}, "after": {"eV_against_the_top_on_the_structures_mesh": -1.96, "parting_N1–N4_Å": 4.94, "bonded": "N to 2 Ni (×2)"}}, "at_the_top": {"bonds_to_the_slab_Å": {"N1–Ni(s)": [1.85], "N4–Ni(s)": [1.85]}, "own_bonds_Å": {"N1–H2": 1.03, "N1–H3": 1.03, "N4–H5": 1.03, "N4–H6": 1.03}, "bader_charge_e": -0.23, "bader_charges_e": {"N1": -0.84, "H2": 0.36, "H3": 0.36, "N4": -0.84, "H5": 0.36, "H6": 0.36}, "work_function_eV": {"clean": 5.33, "with_it": 4.08}, "d_band_centre_of_the_bonded_atoms_when_clean_eV": -1.46, "moment_of_the_cell_μB": {"clean": 41.45, "with_it": 41.21}, "largest_move_of_a_slab_atom_Å": 0.15, "wavenumbers_cm-1": "300i 106 112 155 433 451 462 467 678 680 686 726 1444 1461 3306 3312 3425 3425", "structure_Å": "N1 0.00 0.00 1.99; H2 0.63 0.60 2.53; H3 -0.82 -0.24 2.55; N4 1.05 -1.83 1.99; H5 1.89 -1.59 2.54; H6 0.43 -2.42 2.55; Ni(s) -0.14 0.17 0.15; Ni(s) 1.13 -2.02 0.15"}}, "notes": ["No barrier was sought between the gas and its adsorbed state."], "run_times": ["a search for a fragment's poses with the learned potential PET-MAD (70 atoms): 105 s on 16 vCPUs (AMD EPYC).", "a search for a step's saddles with the learned potential PET-MAD (70 atoms): 946 s on 16 vCPUs (AMD EPYC).", "rev-vdW-DF2 search for a saddle and its ends in our DFT code, with the learned potential PET-MAD choosing the steps (70 atoms): 2,241 s on 16 vCPUs (Intel Xeon).", "rev-vdW-DF2 relaxation of a slab in our DFT code (64 atoms): 78 s on 16 vCPUs (AMD EPYC).", "rev-vdW-DF2 single point on a slab in our DFT code, with a search for lower electronic states, 3 runs (64 to 70 atoms): 111 to 168 s each on 16 vCPUs (AMD EPYC, Intel Xeon).", "r²SCAN+rVV10 single point on a slab in our DFT code, with a search for lower electronic states, 2 runs (64 to 70 atoms): 502 to 550 s each on 16 vCPUs (AMD EPYC, Intel Xeon).", "optB88-vdW single point on a slab in our DFT code, with a search for lower electronic states, 2 runs (64 to 70 atoms): 158 to 210 s each on 16 vCPUs (AMD EPYC, Intel Xeon).", "RPBE single point on a slab in our DFT code, with a search for lower electronic states, 2 runs (64 to 70 atoms): 246 to 316 s each on 16 vCPUs (Intel Xeon).", "searches for saddles and their ends with a learned potential, and not DFT (70 atoms): 20 s on one shared H100.", "rev-vdW-DF2 force constants of an adsorbate by finite differences in our DFT code (70 atoms): 749 s on 16 vCPUs (AMD EPYC)."]}